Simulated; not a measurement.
{"formula": "Cs2SrU3Se8", "space_group": "R3m", "property": "magnetic ground state among collinear orders", "method": {"name": "r²SCAN+rVV10", "program": "dft", "known_error": "On compounds of Ce, Yb and the actinides in our tests, it told rightly whether a magnet has a net moment or is an antiferromagnet in 29 of 41, and gave moments to 30 of 43 that have no magnetic order. Its competing phases and elements may have used any of our builds. Put on one zero, their energies agreed within 0.13 meV per atom in nine of ten, but about one magnetic run in fifty ended in another state."}, "notes": ["The moments are spins alone, and a site's is that within a sphere whose radius is about 0.4 of its atom's shortest bond.", "A label such as Se1 counts that element's sites, in the structure's order.", "The values with spin–orbit coupling rest on a further run, with no atom moved and the spins started along c. All the others leave it out. A small change in an actinide's spin doesn't show that the coupling matters little.", "A partly filled 5f shell has several states in r²SCAN, and a calculation can end in one that is up to 0.1 eV per atom above the lowest, with another gap and another ranking of the magnetic orders.", "The moments on uranium are the spins alone, without the orbital moment, which opposes the spin and is usually as large or larger. The real moments on uranium, and their order, may be quite different, or they may vanish.", "r²SCAN puts the filled 5f levels of uranium too high and the empty ones too low, so the real gap may be much wider than r²SCAN's."], "caution": "Some of these results are doubtful; see the notes after them.", "structure": {"cell": {"a": 8.518, "c": 26.406}, "sites": [["Cs", "3a", 0, 0, 0], ["Cs", "3a", 0, 0, 0.3473], ["Sr", "3a", 0, 0, 0.5072], ["U", "9b", 0.1647, 0.8353, 0.8309], ["Se", "3a", 0, 0, 0.2186], ["Se", "3a", 0, 0, 0.773], ["Se", "9b", 0.1586, 0.8414, 0.1075], ["Se", "9b", 0.1826, 0.8174, 0.5581]], "relaxed_in": "r²SCAN+rVV10", "starting_structure": "a calculated one from the Alexandria database"}, "values": {"magnetic_order": "ferromagnetic", "kind_of_order_is_decided_in_this_method": false, "net_moment_μB_per_formula_unit": 6.0, "magnetisation_T": 0.13, "site_moments_μB": {"U": 2.02, "Se1": -0.08, "Se2": -0.09, "Se3": -0.07, "Se4": -0.08}, "with_spin_orbit": {"sizes_of_spin_moments_μB": {"U": 1.88}, "net_spin_moment_μB_per_formula_unit": 5.68}, "without_it_on_the_same_k_points": {"sizes_of_spin_moments_μB": {"U": 2.02}, "net_spin_moment_μB_per_formula_unit": 6.0}}, "ground_state": {"method": "r²SCAN+rVV10", "program": "dft", "energy_above_hull_meV_per_atom": 41}, "notes_on_the_results": {"notes": ["By their coarse meshes of k-points, the list's energies can be several meV off.", "The magnetic order is undecided, since the lowest states are too close to rank with confidence. One of them has opposed spins and no net moment, and the values are for another.", "This is the lowest state found from seven collinear starts. The list's distances and energies, per U, are from rougher runs with fewer k-points, on the structure relaxed from parallel spins. With the full k-points, and relaxed only where that promised a gain, the best other state lies within 0.1 meV per U of it. The list leaves out further states, from +50 up."]}}